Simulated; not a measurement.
{"formula": "LaAg5Se4", "space_group": "Immm", "property": "band gap", "method": {"name": "HSE06, without phonons or spin–orbit coupling, but for the values that name the coupling", "program": "dft", "known_error": "In our tests on 80 compounds of Cu or Ag, HSE06 missed the measured gap by 0.35 eV on average, and was usually too narrow."}, "notes": ["The change that spin–orbit coupling makes to the gap is from HSE06 made self-consistent with it.", "The remaining notes are on the crystal's structure and ground state.", "r²SCAN puts Cu's and Ag's filled d levels too high, so such a compound's gap is typically 0.6 to 1.1 eV too narrow, and can close."], "values": {"band_gap_eV": 0.43, "gap_type": "direct", "valence_top_at": "Γ", "conduction_bottom_at": "Γ", "least_direct_gap_eV": 0.43, "band_gap_with_spin_orbit_eV": 0.4, "least_direct_gap_with_spin_orbit_eV": 0.4}, "structure": {"cell": {"a": 4.337, "b": 7.828, "c": 14.386}, "sites": [["Ag", "2a", 0, 0, 0], ["Ag", "8l", 0, 0.2132, 0.3174], ["La", "2d", 0.5, 0, 0.5], ["Se", "4h", 0, 0.271, 0.5], ["Se", "4j", 0.5, 0, 0.2866]], "relaxed_in": "r²SCAN", "starting_structure": "a calculated one from the Alexandria database"}, "ground_state": {"method": "r²SCAN", "program": "dft", "energy_above_hull_meV_per_atom": 52, "band_gap_eV": 0.0, "magnetic_order": "none"}, "run_times": {"this_property": ["HSE06 single point with band energies, 4 runs (10 atoms): from 33 s (45 k-points, bands at 4 k-points) to 51 s (72 k-points, bands at 4 k-points) on 16 vCPUs (AMD EPYC), summing to 2.8 min.", "HSE06 single point, 2 runs (10 atoms): 45 s (45 k-points) and 84 s (72 k-points) on 16 vCPUs (AMD EPYC).", "r²SCAN+SOC single point with band energies (10 atoms, 135 k-points, with a search for the band edges over many further k-points): 29 s on 16 vCPUs (AMD EPYC).", "HSE06+SOC single point with band energies, 2 runs (10 atoms, 45 k-points): 2.3 min (bands at 1 k-point) and 3.3 min (bands at 4 k-points) on 32 vCPUs (AMD EPYC).", "Together these used 4.4 vCPU-hours."]}}